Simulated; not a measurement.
{"material": "amorphous SiO₂/largely crystalline HfO₂ with an oxide layer of Dy, at 3.6×10¹⁴ cations/cm²", "family": "thinner and thicker dipole layers between amorphous silica and largely crystalline hafnia", "design": {"dopant": "Dy", "codopant": null, "share": 50, "cations": 4}, "added_cations_1e14_per_cm2": {"Dy": 3.63}, "method": "Learned potentials made this structure. NEP89 quenched the two films, and PET-MAD relaxed them, and then, with every mass set to 25 u, melted the middle of the stack at 5000 K, held it at 3200 K for 4.5 ps, cooled it to 1400 K in 9 ps and then to 100 K, and relaxed it. r²SCAN in our DFT code at 500 eV (PAW, Γ point, dipole correction) then relaxed it for up to 12 steps, towards 0.12 eV/Å. Atoms tagged 0 stayed where the potentials put them, and those tagged 2 moved as one body. The undoped stacks' and crystalline oxides' values were calculated beforehand in our DFT code, with the same PAW files. A threshold shift is the vacuum step of a blank, which is the same stack with a layer of HfO₂, less this stack's. The learned potential is poor for open 4f shells, so it melted Y in place of Dy, and only the DFT relaxation tells the two apart. There Dy is trivalent, with its 4f electrons held in the core, so their levels are left out of the gap. The blank's layer has as many cations as this one. What HSE06 adds to the blank is taken from a blank with eight. No cell was tested for whether bonds still join the silica to the hafnia.", "check_against_measurements": "At this dose the method failed its check. With La, Al and Y, mean shifts from the blank were 0.165 V off, where predicting no shift gives 0.166, though the three came out in the measured order. From the stack with no layer, which wasn't the check's zero, they were 0.05 V off. The measured values were interpolated or scaled from other doses, and the other elements and quantities are unchecked at this one. Measured with Dy alone, in other stacks: about −0.25 V from a 1 nm cap, of which an unknown share reached the interface (Van Elshocht et al., Journal of Vacuum Science and Technology B 27, 209, 2009).", "limits": "There is no silicon channel, gate metal or fixed charge, and the layer was put at the interface by hand. The potentials have no explicit long-range electrostatics. PET-MAD's energies favour large dipoles more than r²SCAN's do, so it probably exaggerates differences between layers. The slab's free faces can set its gap. The melt's height is fixed by an assumed volume for each oxide, which the added thickness mostly repeats.", "note": "This is one small glass. Its step scatters from glass to glass by 0.6 to 1.2 V, depending on the layer, so only the mean of many is a prediction. A state's shares are as our DFT code divides it among the atoms, and another division would give other shares.", "caution": "Some of these results are doubtful; see the notes after them.", "zero_of_the_shifts": "The blank only adds HfO₂ to HfO₂, which should shift nothing, yet its vacuum step lies 0.21 ± 0.05 V from that of the stack with no layer, for an unknown cause. So the zero of these shifts is unsure by about that much, and those from the blank were mostly more negative than the measured ones. This layer's mean shift is negative from the blank and positive from the stack with no layer, so the calculation doesn't show which way it moves a threshold.", "threshold_shift_of_all_cells_V": {"mean": -0.096, "standard_error": 0.072, "cells": 127, "mean_from_the_stack_with_no_layer": 0.116}, "r2SCAN": {"vacuum_step_hafnia_less_silica_eV": -1.48, "slab_gap_eV": 4.146, "highest_filled_state_shares": {"O": 0.94, "Si": 0.03, "Hf": 0.0, "Dy": 0.02}, "lowest_empty_state_shares": {"O": 0.39, "Si": 0.0, "Hf": 0.61, "Dy": 0.0}, "threshold_shift_V": -0.399, "largest_force_left_eV_per_angstrom": 0.111, "dopants": {"Dy": {"effective_coordination_number": 5.22, "oxygen_bond_angstrom": 2.253, "share_of_its_oxygens_on_Si": 0.55, "share_of_its_oxygens_on_Hf": 0.55}}, "Si_O_Si_bridges": 39, "oxygens_on_one_Si": 18, "O_O_bonds": 0}, "structure_from_the_learned_potentials": {"cell_angstrom": [10.5, 10.5, 28.0], "elements": "O Si Si O O Si Si O O Si O O O O O O Si Si O O O O O Si O O O O O Si O O Si Si Si O O O O O Si O Si O O Si O Si O O O O O O Si Si Si O Si O Si O O O O O Si Si Si O O O O O Hf O O O O O Hf O Hf O Hf O O O O Hf O O O O O Hf O Hf Hf O Hf O O Hf Hf O O O O Hf O O Hf O O Hf Hf O Hf Hf O Hf Hf O O O Hf O O O O Hf O Hf O O Hf Hf O O O O O O O Dy Dy Dy O O O Dy O O", "tags": "1000100101101101111100110000111110100111001011001001100111001011001001112222122121212212112222211222212112121122122112121111112121122112221111111111111111", "positions_angstrom": [[2.908, 3.106, 10.525], [0.858, 0.258, 6.569], [0.683, 7.931, 6.221], [0.767, 7.976, 7.851], [6.78, 8.837, 16.768], [5.648, 7.048, 6.476], [1.409, 3.101, 6.634], [6.626, 4.363, 16.48], [6.904, 7.275, 5.424], [4.434, 10.018, 14.717], [8.352, 9.812, 11.949], [8.52, 2.298, 8.097], [4.356, 0.879, 15.666], [3.606, 3.026, 13.104], [2.857, 6.079, 7.941], [3.238, 5.573, 13.74], [6.977, 4.858, 14.954], [4.462, 1.177, 17.264], [0.499, 9.235, 12.364], [1.838, 1.209, 11.977], [10.346, 3.455, 6.376], [1.143, 9.414, 5.687], [10.029, 1.937, 15.101], [9.679, 9.092, 11.423], [4.306, 6.373, 5.82], [8.108, 4.556, 6.875], [7.948, 8.412, 7.508], [8.141, 2.042, 5.623], [6.556, 1.313, 9.737], [7.546, 2.498, 9.417], [8.711, 5.074, 11.503], [3.063, 10.0, 13.847], [5.528, 7.832, 10.48], [8.178, 8.204, 5.887], [4.091, 4.229, 14.063], [1.36, 10.481, 8.092], [1.685, 6.778, 5.693], [4.902, 8.828, 11.567], [6.289, 9.037, 9.522], [9.198, 8.855, 15.307], [8.206, 0.493, 6.177], [6.148, 6.028, 7.624], [9.504, 3.66, 11.359], [6.993, 0.261, 7.272], [0.39, 4.573, 15.035], [3.141, 2.133, 11.822], [1.627, 2.932, 8.221], [8.802, 3.104, 6.7], [10.236, 9.606, 9.932], [5.395, 8.51, 7.205], [6.852, 3.969, 9.126], [0.216, 3.655, 10.297], [2.128, 8.285, 9.789], [9.749, 0.4, 6.691], [2.838, 5.842, 6.347], [1.705, 3.793, 9.706], [8.288, 6.4, 10.688], [6.743, 6.882, 10.98], [6.639, 9.308, 7.94], [1.596, 1.596, 6.001], [9.883, 3.432, 14.394], [2.412, 4.269, 6.061], [9.34, 7.522, 11.129], [4.305, 1.007, 11.572], [9.667, 7.594, 5.698], [8.064, 9.692, 5.182], [2.775, 6.707, 9.425], [0.899, 9.18, 8.942], [7.376, 5.182, 8.192], [8.381, 6.084, 9.09], [8.396, 4.084, 14.679], [1.964, 5.436, 10.032], [4.547, 6.521, 21.006], [4.217, 8.27, 22.817], [3.069, 10.021, 22.391], [7.026, 4.771, 22.771], [0.826, 10.008, 16.875], [9.47, 8.274, 22.814], [7.069, 10.024, 20.812], [8.645, 2.643, 17.532], [0.405, 1.271, 21.285], [8.615, 6.644, 17.08], [5.662, 4.77, 21.293], [4.279, 8.68, 15.597], [3.072, 3.02, 22.389], [1.774, 4.776, 22.767], [3.143, 4.62, 18.634], [7.075, 6.515, 20.81], [10.07, 3.251, 12.808], [7.088, 9.901, 18.66], [4.545, 3.021, 20.998], [4.543, 10.023, 21.007], [9.796, 6.524, 21.002], [1.772, 1.271, 22.757], [9.469, 4.776, 22.818], [1.816, 9.989, 18.665], [0.635, 1.216, 19.11], [8.325, 6.521, 22.394], [5.66, 1.273, 21.296], [9.467, 1.267, 22.813], [8.323, 3.022, 22.4], [5.728, 4.356, 14.009], [1.819, 3.025, 20.805], [1.941, 3.024, 18.742], [1.963, 5.946, 15.242], [7.075, 3.021, 20.813], [8.394, 8.242, 18.991], [9.795, 3.025, 21.009], [0.809, 3.015, 17.189], [7.034, 3.157, 18.626], [9.789, 10.021, 20.996], [7.028, 8.27, 22.763], [9.665, 8.337, 17.408], [1.819, 10.018, 20.804], [1.824, 6.52, 20.805], [10.06, 1.381, 17.068], [7.284, 6.513, 18.674], [4.214, 1.275, 22.817], [4.703, 8.19, 17.422], [3.071, 6.52, 22.392], [2.993, 1.246, 18.059], [4.68, 4.769, 17.262], [1.989, 6.475, 18.614], [8.434, 2.589, 10.801], [3.268, 6.423, 16.896], [5.95, 9.859, 14.037], [0.41, 4.775, 21.29], [3.061, 8.37, 18.621], [1.776, 8.273, 22.762], [5.789, 4.755, 19.144], [8.842, 10.35, 17.691], [8.323, 10.02, 22.393], [7.026, 1.275, 22.772], [7.28, 8.44, 14.958], [0.581, 8.34, 19.07], [4.216, 4.767, 22.812], [0.409, 8.274, 21.286], [5.658, 8.272, 21.293], [5.731, 6.506, 17.318], [5.128, 2.621, 17.609], [8.309, 4.795, 18.941], [6.62, 1.284, 19.235], [5.866, 8.231, 19.214], [5.078, 10.303, 17.88], [0.69, 4.79, 19.157], [0.787, 9.576, 14.49], [2.768, 9.791, 11.73], [9.773, 4.755, 17.331], [4.321, 6.931, 9.88], [7.093, 6.482, 14.692], [1.374, 7.618, 14.627], [6.336, 0.12, 11.485], [3.655, 4.048, 15.649], [0.693, 6.582, 17.118]]}, "structure_after_r2SCAN": {"cell_angstrom": [10.5, 10.5, 28.0], "elements": "O Si Si O O Si Si O O Si O O O O O O Si Si O O O O O Si O O O O O Si O O Si Si Si O O O O O Si O Si O O Si O Si O O O O O O Si Si Si O Si O Si O O O O O Si Si Si O O O O O Hf O O O O O Hf O Hf O Hf O O O O Hf O O O O O Hf O Hf Hf O Hf O O Hf Hf O O O O Hf O O Hf O O Hf Hf O Hf Hf O Hf Hf O O O Hf O O O O Hf O Hf O O Hf Hf O O O O O O O Dy Dy Dy O O O Dy O O", "tags": "1000100101101101111100110000111110100111001011001001100111001011001001112222122121212212112222211222212112121122122112121111112121122112221111111111111111", "positions_angstrom": [[2.952, 3.115, 10.478], [0.858, 0.258, 6.569], [0.683, 7.931, 6.221], [0.767, 7.976, 7.851], [6.718, 8.742, 16.727], [5.648, 7.048, 6.476], [1.409, 3.101, 6.634], [6.552, 4.294, 16.436], [6.904, 7.275, 5.424], [4.379, 9.971, 14.687], [8.355, 9.792, 11.944], [8.52, 2.298, 8.097], [4.265, 0.818, 15.641], [3.561, 3.002, 13.06], [2.857, 6.079, 7.941], [3.201, 5.554, 13.712], [6.92, 4.813, 14.924], [4.377, 1.092, 17.24], [0.502, 9.212, 12.347], [1.838, 1.193, 11.86], [10.346, 3.455, 6.376], [1.143, 9.414, 5.687], [9.927, 1.884, 15.076], [9.683, 9.079, 11.411], [4.306, 6.373, 5.82], [8.108, 4.556, 6.875], [7.948, 8.412, 7.508], [8.141, 2.042, 5.623], [6.558, 1.304, 9.733], [7.542, 2.496, 9.41], [8.725, 5.062, 11.487], [3.002, 9.949, 13.823], [5.535, 7.824, 10.475], [8.178, 8.204, 5.887], [4.052, 4.201, 14.01], [1.36, 10.481, 8.092], [1.685, 6.778, 5.693], [4.911, 8.819, 11.561], [6.297, 9.027, 9.521], [9.131, 8.79, 15.277], [8.206, 0.493, 6.177], [6.148, 6.028, 7.624], [9.512, 3.645, 11.341], [6.993, 0.261, 7.272], [0.348, 4.49, 15.025], [3.146, 2.117, 11.76], [1.627, 2.932, 8.221], [8.802, 3.104, 6.7], [10.229, 9.602, 9.924], [5.395, 8.51, 7.205], [6.852, 3.969, 9.126], [0.239, 3.648, 10.305], [2.128, 8.284, 9.785], [9.749, 0.4, 6.691], [2.838, 5.842, 6.347], [1.721, 3.791, 9.696], [8.298, 6.389, 10.677], [6.75, 6.869, 10.97], [6.639, 9.308, 7.94], [1.596, 1.596, 6.001], [9.827, 3.378, 14.375], [2.412, 4.269, 6.061], [9.348, 7.51, 11.12], [4.31, 0.988, 11.561], [9.667, 7.594, 5.698], [8.064, 9.692, 5.182], [2.778, 6.701, 9.424], [0.899, 9.18, 8.942], [7.376, 5.182, 8.192], [8.391, 6.08, 9.08], [8.352, 4.054, 14.665], [1.966, 5.435, 10.032], [4.448, 6.422, 20.971], [4.118, 8.171, 22.782], [2.969, 9.922, 22.356], [6.927, 4.672, 22.736], [0.741, 9.93, 16.841], [9.371, 8.174, 22.779], [6.97, 9.925, 20.776], [8.566, 2.55, 17.511], [0.306, 1.172, 21.249], [8.537, 6.554, 17.065], [5.562, 4.671, 21.257], [4.237, 8.616, 15.549], [2.972, 2.921, 22.353], [1.675, 4.677, 22.732], [3.044, 4.519, 18.573], [6.975, 6.416, 20.774], [10.038, 3.208, 12.795], [7.004, 9.81, 18.623], [4.446, 2.922, 20.963], [4.444, 9.924, 20.971], [9.697, 6.425, 20.966], [1.673, 1.172, 22.722], [9.37, 4.677, 22.782], [1.72, 9.895, 18.636], [0.538, 1.124, 19.076], [8.226, 6.422, 22.359], [5.56, 1.174, 21.261], [9.368, 1.168, 22.777], [8.224, 2.923, 22.364], [5.69, 4.319, 13.95], [1.72, 2.926, 20.77], [1.844, 2.93, 18.708], [1.905, 5.864, 15.219], [6.976, 2.922, 20.778], [8.307, 8.154, 18.972], [9.696, 2.926, 20.974], [0.726, 2.913, 17.155], [6.947, 3.057, 18.589], [9.69, 9.922, 20.961], [6.929, 8.171, 22.728], [9.566, 8.249, 17.386], [1.72, 9.919, 20.769], [1.724, 6.421, 20.769], [9.971, 1.291, 17.026], [7.198, 6.419, 18.645], [4.115, 1.176, 22.782], [4.616, 8.1, 17.378], [2.972, 6.421, 22.357], [2.914, 1.148, 18.041], [4.603, 4.689, 17.225], [1.897, 6.379, 18.574], [8.443, 2.583, 10.776], [3.194, 6.35, 16.868], [5.898, 9.841, 14.015], [0.311, 4.676, 21.255], [2.963, 8.29, 18.569], [1.677, 8.174, 22.726], [5.7, 4.661, 19.107], [8.747, 10.256, 17.649], [8.224, 9.921, 22.358], [6.926, 1.176, 22.737], [7.22, 8.392, 14.916], [0.484, 8.248, 19.032], [4.117, 4.668, 22.776], [0.31, 8.175, 21.251], [5.558, 8.173, 21.257], [5.65, 6.423, 17.287], [5.048, 2.533, 17.576], [8.219, 4.699, 18.913], [6.535, 1.19, 19.198], [5.775, 8.138, 19.171], [5.008, 10.215, 17.832], [0.592, 4.69, 19.12], [0.74, 9.487, 14.482], [2.761, 9.774, 11.705], [9.678, 4.654, 17.301], [4.327, 6.928, 9.87], [7.041, 6.435, 14.666], [1.314, 7.534, 14.621], [6.334, 0.111, 11.485], [3.617, 3.994, 15.589], [0.62, 6.467, 17.082]]}, "notes_on_the_results": {"known_limit": "Where our DFT code holds a lanthanide's 4f shell in the core, it uses pslibrary's PAW files with an added f projector. That projector was set by agreement with VASP, so a repeat in VASP isn't wholly independent. "}, "run_times": ["melt and quench of 2 cells with the learned potential PET-MAD, 64 runs (154 atoms): 2,453 to 8,651 s each on 4 vCPUs (AMD EPYC, Intel Xeon).", "r²SCAN relaxation in our DFT code, 128 runs (154 atoms): 119 to 1,497 s each on 16 vCPUs (AMD EPYC, Intel Xeon).", "HSE06 single point in our DFT code, 4 runs (154 atoms): 420 to 805 s each on 16 vCPUs (AMD EPYC, Intel Xeon)."]}